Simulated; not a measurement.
{"formula": "C10H11BrN4", "space_group": "P-1", "property": "orbital make-up of the electronic states", "method": {"name": "r²SCAN+rVV10, with Löwdin's projections of the states", "program": "our DFT code", "known_error": "In our tests on 61 crystals, our DFT code and VASP agreed within 0.05 eV on a centre and 1 point on a share nine times in ten, but another choice of orbitals often changes a share by 10 to 60% of itself, and typically moves a centre by 0.1 eV, or by 0.3 for an early metal's d and 0.7 for a metal's p."}, "notes": ["Our DFT code projects the states on free atoms' orbitals, made orthogonal by Löwdin's method, and our own script averages over energy, so counts and shares are approximate.", "A shell's centre is the mean energy of the middle 80% of its filled states, over all its element's atoms, and its marks are the means around their 10% and 90% points. Its count includes its share of the bonds, so a formally empty shell has one too.", "What a shell has below the lowest energy that is counted, as in the 2s bands of N, O and F, is left out, so its count can be short.", "Energies are from the valence-band top, and states are counted down to −12 eV. A shell may have gaps between its marks, so its centre is a mean and needn't be a level. Weight in a distant band can pull a mark far out, and the centre too.", "The shares of the highest filled and the lowest empty state are means over any states that are degenerate with them. Those within 0.3 eV can differ, since a flatter band nearby can outweigh that state.", "The rest of the states lies in shells that aren't named, such as most elements' outer s, or in no orbital, as between the atoms.", "These states are calculated without spin–orbit coupling, which would split Br 4p.", "The remaining notes are on the crystal's structure and ground state.", "In a crystal of molecules, the gap in r²SCAN+rVV10 was typically 35 to 45% narrower than by G₀W₀ in our tests."], "structure": {"cell": {"a": 5.583, "b": 9.477, "c": 10.036, "alpha": 85.72, "beta": 85.36, "gamma": 84.38}, "sites": [["C", "2i", 0.0143, 0.3719, 0.3049], ["C", "2i", 0.1608, 0.0497, 0.7358], ["C", "2i", 0.1589, 0.5538, 0.7906], ["C", "2i", 0.1743, 0.9535, 0.8464], ["C", "2i", 0.2883, 0.4176, 0.7391], ["C", "2i", 0.3613, 0.2646, 0.9496], ["C", "2i", 0.3676, 0.0692, 0.6527], ["C", "2i", 0.3987, 0.8839, 0.8739], ["C", "2i", 0.419, 0.0089, 0.3146], ["C", "2i", 0.4283, 0.7887, 0.9936], ["H", "2i", -0.0085, 0.1105, 0.7162], ["H", "2i", 0.015, 0.9346, 0.9113], ["H", "2i", 0.0505, 0.5275, 0.8836], ["H", "2i", 0.1118, 0.2769, 0.2656], ["H", "2i", 0.1384, 0.4428, 0.3357], ["H", "2i", 0.1569, 0.3477, 0.7138], ["H", "2i", 0.1724, 0.2519, 0.9742], ["H", "2i", 0.2549, -0.0001, 0.3794], ["H", "2i", 0.2899, 0.6247, 0.8145], ["H", "2i", 0.3647, 0.1429, 0.5648], ["H", "2i", 0.409, 0.4393, 0.6505], ["N", "2i", 0.2392, 0.7403, 0.0724], ["N", "2i", 0.3214, 0.6614, 0.174], ["N", "2i", 0.4001, 0.0976, 0.2059], ["N", "2i", 0.4363, 0.3412, 0.8386], ["Br", "2i", 0.1573, 0.6966, 0.5253]], "relaxed_in": "r²SCAN+rVV10", "starting_structure": "a measured one from the Crystallography Open Database"}, "values": {"filled_shells": {"C 2p": {"electrons_per_atom": 2.8, "centre_eV": -4.92, "lower_mark_eV": -9.4, "upper_mark_eV": -1.2}, "H 1s": {"electrons_per_atom": 0.7, "centre_eV": -5.57, "lower_mark_eV": -9.8, "upper_mark_eV": -2.7}, "N 2p": {"electrons_per_atom": 3.2, "centre_eV": -3.98, "lower_mark_eV": -9.7, "upper_mark_eV": -0.8}, "Br 4p": {"electrons_per_atom": 5.1, "centre_eV": -1.72, "lower_mark_eV": -4.5, "upper_mark_eV": -0.9}}, "shares_within_0.3_eV_of_the_valence_band_top_percent": {"C 2p": 74, "N 2p": 24, "Br 4p": 1, "the rest": 1}, "shares_within_0.3_eV_of_the_conduction_band_bottom_percent": {"C 2p": 68, "N 2p": 25, "H 1s": 1, "Br 4p": 1, "the rest": 5}, "shares_of_the_highest_filled_state_percent": {"C 2p": 76, "N 2p": 22, "Br 4p": 1, "H 1s": 1, "the rest": 1}, "shares_of_the_lowest_empty_state_percent": {"C 2p": 65, "N 2p": 28, "Br 4p": 1, "H 1s": 1, "the rest": 5}}, "ground_state": {"method": "r²SCAN+rVV10", "program": "our DFT code", "energy_above_hull_meV_per_atom": 274, "magnetic_order": "none"}, "run_times": {"this_property": ["Our DFT code, r²SCAN+rVV10 single point with density of states (52 atoms, 45 k-points, 360-point k-mesh for the density of states): 82 s on 16 vCPUs (AMD EPYC)."]}}